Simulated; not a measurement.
{"title": "First ligand exchange, on Ge(100)-(2×1), with one OH and one H on each dimer, and every OH on the same side of the row: Sn(NMe₂)₄ binds at O–H and loses NMe₂ as HNMe₂", "sort": "first ligand exchange", "process": "Steps of this sort occur in a precursor's half-cycle of atomic layer deposition. These molecules and this surface are one of many combinations that were calculated for comparison, and need not be a working process.", "equation": "O–H* + Sn(NMe₂)₄ → O–Sn(NMe₂)₃* + HNMe₂", "notation": "A star marks what is bound to the surface. NMe₂ is dimethylamido.", "surface": "Ge(100)-(2×1), with one OH and one H on each dimer, and every OH on the same side of the row", "molecules": ["Sn(NMe₂)₄, tetrakis(dimethylamido)tin (TDMASn)", "HNMe₂, dimethylamine"], "series": [{"series": "on several surfaces: Sn(NMe₂)₄ binds at X–H and loses NMe₂ as HNMe₂", "what_changes": "the surface", "here": "Ge(100)-(2×1), with one OH and one H on each dimer, and every OH on the same side of the row"}, {"series": "on Ge(100)-(2×1), with one OH and one H on each dimer, and every OH on the same side of the row: M(NMe₂)₄ binds at O–H and loses NMe₂ as HNMe₂", "what_changes": "the central atom M", "here": "Sn"}], "method": {"slab": "The slab was cut from the bulk crystal, with 7 atomic layers and an H-capped back. The lowest 2 layers and their H are held. The best arrangements from annealing with the learned potential PET-MAD-S were at most 0.01 eV lower in DFT. The cell has r²SCAN+rVV10's own lattice constants. For this record DFT relaxed all but the 32 held atoms of the slab's 84 (Ge₅₆H₂₄O₄), in a periodic cell of 11.31 by 11.31 Å at 90° (1.28 nm²) that is 30 Å high.", "dft": "Plane-wave PAW DFT in our DFT code, with a cutoff of 540 eV (around which the plane waves fade out), a 2×2 mesh of k-points shifted from Γ by 0.5 and 0.5 of a step, Gaussian smearing of 0.01 eV and a dipole correction. Each gas is one molecule in a box, at the same cutoff. Structures were converged on r²SCAN+rVV10's own forces, to 0.03 eV/Å unless a doubt says otherwise, by our optimiser, in which a learned potential only chooses the next point. Each energy is then a single point with a search for lower electronic states, magnetic ones included. The values in HSE06-D3(BJ), rev-vdW-DF2, RPBE and ωB97M-V are such single points on r²SCAN+rVV10's structures, and not those methods' own minima or saddles. RPBE has no dispersion term, so can put a state that dispersion binds, as it does a large adsorbed molecule, far too high.", "search": "Paths were searched with the potential PET-MAD (PET-MAD-S 1.6, learned from r²SCAN without spin), with D3(BJ) added. From 6 choices of reacting atoms it relaxed 224 poses with the bonds half made, tried to climb from 32 of them to saddles, and drove the bonds from 20 other starts, and found 50 paths, repeats included. The choices were of these sorts: at an OH bonded to one Ge, with that group's own hydrogen; at an OH bonded to one Ge, with that group's own hydrogen, from a start that also touches an OH bonded to one Ge. A second learned potential made 176 further searches for saddles and relaxed 200 poses of the adsorbed gas. 10 of the lowest paths were then tried in DFT. The record gives one that runs downhill from the gas if there is one, and otherwise the lowest, preferring those without side reactions. Each saddle has a negative curvature in DFT, and was followed down on both sides. A lower path, or another reaction altogether, may exist. Any barrier between the gas and the path's start wasn't searched for in DFT.", "zero_point_terms": "They are harmonic, from the vibrations of 16 atoms at and around the reacting bonds, with all the others held. Each is for r²SCAN+rVV10's own states, and needn't suit a method whose value is between others. None is given for a value whose free molecule isn't wholly among those atoms.", "warnings": "The optimiser's points go through the program's interface for dynamics, which can warn of a trajectory's energy whenever the search jumps to an unrelated structure. A real change of electronic state at a given structure shows against its single point, and is then listed as a doubt."}, "known_errors": ["This sort of step missed our check against measurements. Against 4 measured apparent activation energies, of silanes with silica's OH and of water with Al–CH₃, with zero-point terms added, r²SCAN+rVV10 was off by 0.27 eV on average (31% of their mean size), and too low in 2. On the same structures the error was 0.26 eV (30%) in HSE06-D3(BJ), 0.28 eV (33%) in rev-vdW-DF2, 0.48 eV (56%) in RPBE. Of 5 differences over 0.3 eV between those cases, r²SCAN+rVV10 had the right sign in 3, and was off by 0.45 eV (55%) on average. One reference was measured in supercritical CO₂, and one is our slope through two measured rates. No barrier of a metal precursor, or on a nitride, was checked. As a rough test of energies, one molecule's ligand exchanges in r²SCAN+rVV10 released this share of a whole cycle's measured heat, which includes the film's condensation: 72% for Al₂O₃.", "In 97 random steps of this kind, searched with one potential, a second search with twice the tries found a path more than 0.1 eV lower, or one with no barrier, in 16, where barriers averaged 0.9 eV. Three slower ones hadn't ended, and neither search can find a mechanism that wasn't among its routes.", "On our structures, mostly of non-metals, VASP's single points repeated 133 of r²SCAN+rVV10's barriers to 0.008 eV on average (1% of their mean size), and 159 reaction energies to 0.012 eV (1%). A finer k-mesh moved such values by under 0.01 eV on average (under 1%), and by 0.17 eV at most.", "Energies are electronic ones, extrapolated to no smearing, with no zero-point, thermal or entropy terms and no spin–orbit coupling. They hold for this slab and coverage, and the slab's size wasn't varied for this case."], "reacting_bonds": {"site_and_mechanism": "at an OH bonded to one Ge, with that group's own hydrogen", "bonds_to_form": ["H82–N87", "Sn85–O81"], "bonds_to_break": ["O81–H82"], "bonds_free_to_break_or_stay": ["Sn85–N87"]}, "outcome": "One saddle was found on the path. The path's largest rise is from the path's end to the products apart.", "values": [{"quantity": "barrier", "definition": "The energy of the saddle less that of the path's start.", "eV": {"r²SCAN+rVV10": 0.03, "HSE06-D3(BJ)": 0.08, "rev-vdW-DF2": 0.05, "RPBE": 0.22, "ωB97M-V": 0.11}, "agreement": "The slab's 4 methods with dispersion span 0.08 eV.", "zero_point_term_to_add_eV": {"r²SCAN+rVV10": -0.07}}, {"quantity": "saddle's energy from the gas", "definition": "The energy of the saddle less that of the reactants apart. It's negative where the saddle lies below the gas's level.", "eV": {"r²SCAN+rVV10": -1.15, "HSE06-D3(BJ)": -1.11, "rev-vdW-DF2": -0.98, "RPBE": 0.77, "ωB97M-V": -1.02}, "agreement": "The slab's 4 methods with dispersion agree on the sign, and span 0.17 eV, or 15% of r²SCAN+rVV10's value. RPBE, without dispersion, has the opposite sign to r²SCAN+rVV10."}, {"quantity": "reverse barrier", "definition": "The energy of the saddle less that of the path's end.", "eV": {"r²SCAN+rVV10": 0.44, "HSE06-D3(BJ)": 0.39, "rev-vdW-DF2": 0.35, "RPBE": 0.28, "ωB97M-V": 0.48}, "agreement": "The slab's 4 methods with dispersion span 0.13 eV, or 30% of r²SCAN+rVV10's value.", "zero_point_term_to_add_eV": {"r²SCAN+rVV10": -0.16}}, {"quantity": "largest rise", "definition": "Each method's own largest rise from one state to a later one, between the reactants and the products, among the states that it calculated. In r²SCAN+rVV10 it's from the path's end to the products apart.", "eV": {"r²SCAN+rVV10": 0.46, "HSE06-D3(BJ)": 0.31, "rev-vdW-DF2": 0.33, "RPBE": 0.77, "ωB97M-V": 0.39}, "agreement": "The slab's 4 methods with dispersion span 0.15 eV, or 33% of r²SCAN+rVV10's value.", "zero_point_term_to_add_eV": {"r²SCAN+rVV10": -0.09}}, {"quantity": "adsorption energy", "definition": "The energy of the path's start less that of the reactants apart. It's negative where the gas binds, before it reacts. Only places near the reacting sites were searched.", "eV": {"r²SCAN+rVV10": -1.18, "HSE06-D3(BJ)": -1.19, "rev-vdW-DF2": -1.03, "RPBE": 0.55, "ωB97M-V": -1.13}, "agreement": "The slab's 4 methods with dispersion agree on the sign, and span 0.16 eV, or 14% of r²SCAN+rVV10's value. RPBE, without dispersion, has the opposite sign to r²SCAN+rVV10."}, {"quantity": "reaction energy", "definition": "The energy of the products apart less that of the reactants apart. It's negative where the step releases energy. The surface after was relaxed from this path's end, and may not be in its lowest form.", "eV": {"r²SCAN+rVV10": -1.12, "HSE06-D3(BJ)": -1.19, "rev-vdW-DF2": -1.0, "RPBE": -0.23, "ωB97M-V": -1.11}, "agreement": "The slab's 4 methods with dispersion agree on the sign, and span 0.19 eV, or 17% of r²SCAN+rVV10's value. RPBE, without dispersion, has the same sign as r²SCAN+rVV10."}, {"quantity": "reaction energy to the lowest product found", "definition": "The same equation's energy, to the lowest product of a separate search over sites and conformers, which a learned potential proposed and DFT relaxed. No path to that product was calculated. This case's series take this value. Its route or site, before it relaxed: at an OH bonded to one Ge, with that group's own hydrogen, from a start that also touches an OH bonded to one Ge. In it O73 is bonded to H74 and Ge49; O83 is bonded to Ge56 and Sn85; Sn85 is bonded to O83, N96, N105 and N114.", "eV": {"r²SCAN+rVV10": -1.21, "HSE06-D3(BJ)": -1.29, "rev-vdW-DF2": -1.11, "RPBE": -0.4, "ωB97M-V": -1.16}, "agreement": "The slab's 4 methods with dispersion agree on the sign, and span 0.18 eV, or 15% of r²SCAN+rVV10's value. RPBE, without dispersion, has the same sign as r²SCAN+rVV10."}, {"quantity": "reaction energy before anything leaves", "definition": "The energy of the path's end less that of the reactants apart.", "eV": {"r²SCAN+rVV10": -1.59, "HSE06-D3(BJ)": -1.5, "rev-vdW-DF2": -1.33, "RPBE": 0.49, "ωB97M-V": -1.5}, "agreement": "The slab's 4 methods with dispersion agree on the sign, and span 0.26 eV, or 16% of r²SCAN+rVV10's value. RPBE, without dispersion, has the opposite sign to r²SCAN+rVV10."}, {"quantity": "desorption energy of what leaves", "definition": "The energy of the products apart less that of the path's end. It includes the surface's relaxation afterwards, and no barrier to it was searched for.", "eV": {"r²SCAN+rVV10": 0.46, "HSE06-D3(BJ)": 0.31, "rev-vdW-DF2": 0.33, "RPBE": -0.73, "ωB97M-V": 0.39}, "agreement": "The slab's 4 methods with dispersion agree on the sign, and span 0.15 eV, or 33% of r²SCAN+rVV10's value. RPBE, without dispersion, has the opposite sign to r²SCAN+rVV10.", "zero_point_term_to_add_eV": {"r²SCAN+rVV10": -0.09}}], "rate_constants": {"about": "log₁₀ of rates in s⁻¹ over one saddle at one site, by harmonic transition-state theory. Each takes its method's energies, and r²SCAN+rVV10's quantum vibrations of the atoms that the zero-point terms cover, with those under 50 cm⁻¹ raised to that. The spread is that of the methods with dispersion. It isn't the whole error, since tunnelling, other paths, anharmonic motion and the other atoms' entropy are left out. None is given where a barrier is too low for the theory, or from a molecule that the method binds by under 3kT. They haven't been checked against measurements, and aren't rates of growth or etching.", "tables": [{"of": "Backwards from the path's end over the saddle. The molecule can desorb instead, so this doesn't rank gases by how readily they react.", "rates": [{"celsius": 100, "log10_per_second": {"r²SCAN+rVV10": 8.8, "HSE06-D3(BJ)": 9.4, "rev-vdW-DF2": 10.0, "RPBE": null, "ωB97M-V": 8.3}, "spread_in_decades": 1.7}, {"celsius": 200, "log10_per_second": {"r²SCAN+rVV10": 9.6, "HSE06-D3(BJ)": 10.1, "rev-vdW-DF2": 10.6, "RPBE": null, "ωB97M-V": 9.2}, "spread_in_decades": 1.4}, {"celsius": 300, "log10_per_second": {"r²SCAN+rVV10": 10.2, "HSE06-D3(BJ)": 10.6, "rev-vdW-DF2": 11.0, "RPBE": null, "ωB97M-V": 9.8}, "spread_in_decades": 1.2}, {"celsius": 400, "log10_per_second": {"r²SCAN+rVV10": 10.6, "HSE06-D3(BJ)": 10.9, "rev-vdW-DF2": 11.2, "RPBE": null, "ωB97M-V": 10.3}, "spread_in_decades": 0.9}]}]}, "states": {"about": "All of these are r²SCAN+rVV10's, unless a key names another method. An atom's number is its place in the cell, and a bonded neighbour is any atom within about 1.3 times the sum of the covalent radii, which at a saddle can be a mere contact. Energies count from the surface before the step, with any arriving gas far away. An imaginary wavenumber is from DFT's curvature along a direction that the optimiser's model gave, so its size is a lower limit. Stiff vibrations are the harmonic ones above 1300 cm⁻¹, of the atoms around the reacting bonds alone. Bader's charges are left out where their basins were doubtful, and on a slab with covalent bonds between like atoms, where their signs can mislead. Löwdin's are on another scale, and are too positive by the electrons that their orbitals miss, as their mean shows. A slab's gap and edges are those of the whole thin slab at its k-points, surface states and underside included, so they aren't the material's own. Those points omit Γ, so they can overstate even the slab's gap, and serve only to compare states. Where a molecule has no bound empty level, its LUMO is a state of its box. The dipole is the whole cell's, and is positive where its positive end is on top.", "in_order": [{"state": "the surface before the step", "is": "a minimum", "lengths_Å": {"O81–H82": 0.96}, "stiff_vibrations_per_cm": [3786], "bonded_neighbours_Å": {"O81": "H82 0.96, Ge55 1.80", "H82": "O81 0.96"}, "loewdin_charges_e": {"O81": -0.72, "H82": 0.42, "mean of all atoms": 0.03}, "gap_eV": {"r²SCAN+rVV10": 1.4, "HSE06-D3(BJ)": 1.8}, "band_edges_from_the_vacuum_eV": {"r²SCAN+rVV10": {"highest_filled": -5.07, "lowest_empty": -3.67}, "HSE06-D3(BJ)": {"highest_filled": -5.31, "lowest_empty": -3.5}}, "dipole_e_Å": -0.13}, {"state": "the arriving gas", "is": "a molecule of SnC₈H₂₄N₄", "lengths_Å": {"Sn85–N87": 2.03}, "bonded_neighbours_Å": {"Sn85": "N87 2.03, N105 2.03, N114 2.03, N96 2.03", "N87": "C86 1.45, C88 1.45, Sn85 2.03"}, "loewdin_charges_e": {"Sn85": 1.45, "N87": -0.48, "mean of all atoms": 0.04}, "homo_lumo_gap_eV": {"r²SCAN+rVV10": 3.89, "HSE06-D3(BJ)": 4.82}}, {"state": "the path's start", "is": "a minimum", "energy_eV": -1.18, "lengths_Å": {"H82–N87": 1.63, "Sn85–O81": 2.65, "O81–H82": 1.02, "Sn85–N87": 2.09}, "bonded_neighbours_Å": {"O81": "H82 1.02, Ge55 1.79", "H82": "O81 1.02", "Sn85": "N105 2.02, N96 2.03, N114 2.08, N87 2.09", "N87": "C86 1.46, C88 1.46, Sn85 2.09"}, "loewdin_charges_e": {"O81": -0.73, "H82": 0.35, "Sn85": 1.46, "N87": -0.45, "mean of all atoms": 0.03}, "gap_eV": {"r²SCAN+rVV10": 1.38, "HSE06-D3(BJ)": 1.79}, "dipole_e_Å": 0.14}, {"state": "the saddle", "is": "a saddle", "energy_eV": -1.15, "lengths_Å": {"H82–N87": 1.37, "Sn85–O81": 2.42, "O81–H82": 1.14, "Sn85–N87": 2.14}, "angles_deg": {"O81–H82–N87": 148, "Sn85–N87–H82": 78, "H82–O81–Sn85": 70, "N87–Sn85–O81": 63}, "imaginary_wavenumber_per_cm": 406, "bonded_neighbours_Å": {"O81": "H82 1.14, Ge55 1.78, Sn85 2.42", "H82": "O81 1.14", "Sn85": "N105 2.02, N96 2.04, N114 2.07, N87 2.14, O81 2.42", "N87": "C86 1.46, C88 1.46, Sn85 2.14"}, "loewdin_charges_e": {"O81": -0.76, "H82": 0.33, "Sn85": 1.47, "N87": -0.41, "mean of all atoms": 0.03}, "gap_eV": {"r²SCAN+rVV10": 1.38, "HSE06-D3(BJ)": 1.78}, "dipole_e_Å": 0.2}, {"state": "the path's end", "is": "a minimum", "energy_eV": -1.59, "lengths_Å": {"H82–N87": 1.02, "Sn85–O81": 2.07, "O81–H82": 2.02, "Sn85–N87": 2.32}, "bonded_neighbours_Å": {"O81": "Ge55 1.75, Sn85 2.07", "H82": "N87 1.02", "Sn85": "N105 2.03, N96 2.07, N114 2.08, N87 2.32, O81 2.07", "N87": "H82 1.02, C86 1.47, C88 1.48, Sn85 2.32"}, "loewdin_charges_e": {"O81": -0.82, "H82": 0.33, "Sn85": 1.5, "N87": -0.32, "mean of all atoms": 0.03}, "gap_eV": {"r²SCAN+rVV10": 1.37, "HSE06-D3(BJ)": 1.78}, "dipole_e_Å": 0.27}, {"state": "the surface after the step", "is": "a minimum", "lengths_Å": {"Sn85–O81": 1.96}, "bonded_neighbours_Å": {"O81": "Ge55 1.77, Sn85 1.96", "Sn85": "O81 1.96, N96 2.01, N105 2.02, N114 2.06"}, "loewdin_charges_e": {"O81": -0.79, "Sn85": 1.55, "mean of all atoms": 0.03}, "gap_eV": {"r²SCAN+rVV10": 1.38, "HSE06-D3(BJ)": 1.78}, "band_edges_from_the_vacuum_eV": {"r²SCAN+rVV10": {"highest_filled": -4.52, "lowest_empty": -3.14}, "HSE06-D3(BJ)": {"highest_filled": -4.76, "lowest_empty": -2.98}}, "dipole_e_Å": 0.25}, {"state": "the leaving gas", "is": "a molecule of C₂H₇N", "lengths_Å": {"H82–N87": 1.01}, "bonded_neighbours_Å": {"H82": "N87 1.01", "N87": "H82 1.01, C86 1.45, C88 1.45"}, "loewdin_charges_e": {"H82": 0.31, "N87": -0.41, "mean of all atoms": 0.04}, "homo_lumo_gap_eV": {"r²SCAN+rVV10": 5.15, "HSE06-D3(BJ)": 5.61}}]}, "structures": {"about": "Positions in Å of the reacting groups and the atoms that hold them, with the vacuum along +z. The slab is periodic in its plane, so two bonded atoms may be printed a cell apart. The minima and saddles are r²SCAN+rVV10's.", "the path's start": "Ge55 0.58 -0.59 15.26; O81 0.22 -0.26 16.98; H82 0.90 -0.69 17.61; Sn85 0.24 0.84 19.39; C86 1.42 -1.90 19.86; N87 1.63 -0.69 19.07; C88 3.03 -0.34 18.94; H89 1.75 -1.79 20.90; H90 1.99 -2.73 19.42; H91 0.37 -2.17 19.86; H92 3.15 0.58 18.35; H93 3.57 -1.14 18.42; H94 3.53 -0.19 19.90; C95 -0.47 2.19 22.00; N96 0.43 1.25 21.37; C97 1.70 1.16 22.06; H98 -1.41 2.26 21.44; H99 -0.04 3.21 22.07; H100 -0.71 1.87 23.03; H101 1.55 0.83 23.10; H102 2.35 0.43 21.57; H103 2.24 2.12 22.10; C104 -2.50 0.32 18.11; N105 -1.74 0.45 19.34; C106 -2.27 -0.42 20.38; H107 -3.53 0.63 18.29; H108 -2.09 0.97 17.33; H109 -2.51 -0.71 17.72; H110 -3.30 -0.11 20.63; H111 -1.67 -0.35 21.29; H112 -2.32 -1.47 20.06; C113 1.13 3.65 19.18; N114 0.85 2.51 18.31; C115 -0.01 2.92 17.21; H116 1.75 3.35 20.03; H117 0.21 4.12 19.57; H118 1.67 4.41 18.61; H119 -0.28 2.06 16.60; H120 0.53 3.63 16.58; H121 -0.93 3.41 17.55", "the saddle": "Ge55 0.59 -0.58 15.28; O81 0.31 -0.26 17.00; H82 1.04 -0.74 17.74; Sn85 0.08 0.78 19.18; C86 1.30 -1.99 19.74; N87 1.56 -0.76 19.00; C88 2.97 -0.38 18.99; H89 1.51 -1.89 20.81; H90 1.93 -2.80 19.34; H91 0.25 -2.28 19.62; H92 3.11 0.54 18.42; H93 3.56 -1.18 18.52; H94 3.37 -0.22 20.00; C95 -0.78 2.09 21.76; N96 0.14 1.14 21.19; C97 1.34 0.99 21.98; H98 -1.66 2.21 21.12; H99 -0.33 3.09 21.90; H100 -1.13 1.76 22.75; H101 1.09 0.66 23.00; H102 2.00 0.24 21.55; H103 1.91 1.93 22.09; C104 -2.54 0.29 17.70; N105 -1.91 0.45 19.00; C106 -2.55 -0.37 20.01; H107 -3.57 0.65 17.76; H108 -2.03 0.89 16.94; H109 -2.56 -0.75 17.37; H110 -3.59 -0.03 20.16; H111 -2.03 -0.30 20.96; H112 -2.61 -1.43 19.71; C113 1.07 3.59 19.17; N114 0.81 2.48 18.24; C115 0.02 2.95 17.11; H116 1.64 3.24 20.03; H117 0.15 4.06 19.53; H118 1.66 4.35 18.65; H119 -0.23 2.11 16.46; H120 0.61 3.67 16.53; H121 -0.90 3.45 17.42", "the path's end": "Ge55 0.57 -0.56 15.34; O81 0.20 -0.29 17.03; H82 1.53 -1.44 18.02; Sn85 0.21 0.53 18.93; C86 1.95 -2.11 19.90; N87 1.91 -1.05 18.89; C88 3.25 -0.53 18.54; H89 2.25 -1.70 20.86; H90 2.65 -2.90 19.60; H91 0.95 -2.54 20.01; H92 3.15 0.24 17.78; H93 3.89 -1.33 18.16; H94 3.72 -0.10 19.42; C95 -0.42 1.51 21.72; N96 0.56 0.76 20.95; C97 1.86 0.87 21.57; H98 -1.38 1.51 21.22; H99 -0.11 2.56 21.88; H100 -0.55 1.06 22.72; H101 1.87 0.37 22.56; H102 2.64 0.41 20.97; H103 2.17 1.92 21.75; C104 -2.62 0.20 17.97; N105 -1.77 0.17 19.15; C106 -2.22 -0.84 20.09; H107 -3.63 0.51 18.26; H108 -2.25 0.92 17.24; H109 -2.70 -0.78 17.47; H110 -3.21 -0.58 20.48; H111 -1.53 -0.90 20.94; H112 -2.30 -1.84 19.64; C113 1.00 3.44 19.16; N114 0.80 2.38 18.17; C115 0.00 2.88 17.06; H116 1.60 3.07 19.99; H117 0.06 3.83 19.55; H118 1.54 4.27 18.69; H119 -0.30 2.06 16.40; H120 0.58 3.60 16.47; H121 -0.91 3.39 17.40"}, "run_times": ["search for the step's paths with the learned potential PET-MAD and D3(BJ) (121 atoms): 2,467 s on 16 vCPUs (Intel Xeon).", "first guesses at the step's saddles with the learned potential PET-MAD and D3(BJ) (121 atoms): 470 s on 16 vCPUs (AMD EPYC).", "searches for saddles and their ends with a learned potential, and not DFT, 3 runs (121 atoms): 17 to 87 s each on one shared H100.", "turning groups about their bonds, with no energies: 4 s on 4 vCPUs (AMD EPYC).", "relaxations with a learned potential, and not DFT, 2 runs (111 to 121 atoms): 18 to 66 s each on one shared H100.", "checks of the proposed structures with the learned potential PET-MAD and D3(BJ), 2 runs (121 atoms): 84 to 306 s each on 8 vCPUs (AMD EPYC).", "r²SCAN+rVV10 relaxation in our DFT code, with the learned potential PET-MAD choosing the steps, 10 runs (84 to 121 atoms): 74 to 1,831 s each on 16 vCPUs (AMD EPYC, Intel Xeon).", "r²SCAN+rVV10 single point in our DFT code, with a search for lower electronic states, 13 runs (84 to 121 atoms): 169 to 842 s each on 16 vCPUs (AMD EPYC, Intel Xeon, Intel Xeon 6975P-C).", "r²SCAN+rVV10 relaxation of a molecule in our DFT code, with the learned potential PET-MAD choosing the steps (37 atoms): 37 s on 16 vCPUs (AMD EPYC).", "r²SCAN+rVV10 single point of a molecule in our DFT code, with a search for lower electronic states (37 atoms): 30 s on 16 vCPUs (AMD EPYC).", "r²SCAN+rVV10 search for saddles and their ends in our DFT code, with the learned potential PET-MAD choosing the steps (121 atoms): 3,700 s on 16 vCPUs (Intel Xeon).", "search for the lowest product with the learned potential PET-MAD and D3(BJ) (121 atoms): 441 s on 16 vCPUs (Intel Xeon).", "r²SCAN+rVV10 relaxation of a molecule in our DFT code, with the learned potential PET-MAD choosing the steps, 2 runs (10 atoms): 21 to 51 s each on 8 vCPUs (AMD EPYC, Intel Xeon).", "r²SCAN+rVV10 single point of a molecule in our DFT code, with a search for lower electronic states, 2 runs (10 atoms): 19 to 59 s each on 8 vCPUs (AMD EPYC, Intel Xeon).", "rev-vdW-DF2 single point in our DFT code, with a search for lower electronic states, 2 runs (84 to 111 atoms): 133 to 491 s each on 16 vCPUs (AMD EPYC, Intel Xeon).", "RPBE single point in our DFT code, with a search for lower electronic states, 2 runs (84 to 111 atoms): 112 to 308 s each on 16 vCPUs (AMD EPYC, Intel Xeon).", "HSE06-D3(BJ) single point in our DFT code, with a search for lower electronic states (111 atoms): 29 s on one H100.", "ωB97M-V single point in our DFT code, with a search for lower electronic states (111 atoms): 80 s on one H100.", "rev-vdW-DF2 single point of a molecule in our DFT code, with a search for lower electronic states (37 atoms): 29 s on 16 vCPUs (AMD EPYC).", "RPBE single point of a molecule in our DFT code, with a search for lower electronic states (37 atoms): 18 s on 16 vCPUs (AMD EPYC).", "HSE06-D3(BJ) single point of a molecule in our DFT code, with a search for lower electronic states (37 atoms): 10 s on one H200.", "ωB97M-V single point of a molecule in our DFT code, with a search for lower electronic states (37 atoms): 23 s on one H200.", "rev-vdW-DF2 single point of a molecule in our DFT code, with a search for lower electronic states (10 atoms): 15 s on 8 vCPUs (AMD EPYC).", "RPBE single point of a molecule in our DFT code, with a search for lower electronic states (10 atoms): 8 s on 8 vCPUs (AMD EPYC).", "HSE06-D3(BJ) single point of a molecule in our DFT code, with a search for lower electronic states (10 atoms): 19 s on 8 vCPUs (AMD EPYC).", "ωB97M-V single point of a molecule in our DFT code, with a search for lower electronic states (10 atoms): 45 s on 8 vCPUs (AMD EPYC).", "HSE06-D3(BJ) single point in our DFT code, with a search for lower electronic states (84 atoms): 27 s on one H200.", "ωB97M-V single point in our DFT code, with a search for lower electronic states (84 atoms): 67 s on one H200.", "rev-vdW-DF2 single points on 4 structures in our DFT code, with a search for lower electronic states (121 atoms): 842 s on 16 vCPUs (AMD EPYC).", "RPBE single points on 4 structures in our DFT code, with a search for lower electronic states (121 atoms): 496 s on 16 vCPUs (Intel Xeon).", "HSE06-D3(BJ) single points on 4 structures in our DFT code, with a search for lower electronic states (121 atoms): 133 s on one H100.", "ωB97M-V single points on 4 structures in our DFT code, with a search for lower electronic states (121 atoms): 300 s on one H100.", "r²SCAN+rVV10 force constants by finite differences in our DFT code, 6 runs (37 to 121 atoms): 596 to 5,465 s each on 16 vCPUs (AMD EPYC, Intel Xeon).", "r²SCAN+rVV10 force constants by finite differences in our DFT code (10 atoms): 179 s on 8 vCPUs (AMD EPYC)."]}